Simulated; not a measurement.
{"subject": "Diffusion of one Co adatom on Cu(100) with a quarter monolayer of I", "series": ["Adatoms on Cu(100) with a quarter monolayer of I, in which the adatom changes", "Co adatoms on Cu(100), with a quarter monolayer of an adsorbate, in which the adsorbate changes"], "substrate": "The cell has Cu₈₀I₄ and one adatom, in 10.07 × 10.07 Å at 90°, and is 24.6 Å high. It was cut from the fcc crystal (a = 3.561 Å in r²SCAN+rVV10), with close-packed rows along x, and its lowest 32 atoms are held. The added element's arrangement is a chosen model, p(2×2) and begun in the fourfold hollows, and wasn't compared with others, such as mixed, clustered or misfitted ones. The clean slab was relaxed in each semilocal method, also from one random shake, which found nothing lower by over 0.02 eV. No other reconstruction was tried, whatever the real face does.", "method": {"r²SCAN+rVV10": "Plane-wave PAW in the DFT code, with a cutoff of 510 eV (the middle of a smooth one), 3 × 3 k-points centred on Γ, Gaussian smearing of 0.15 eV extrapolated to zero, and a dipole correction. Spin is collinear, with a free moment. Each site and saddle is converged to 0.03 eV/Å on DFT's own forces, and each saddle's DFT curvature along its path is negative or nearly zero, unless a doubt says otherwise. Forces had an SCF tolerance of 1e-6 eV an atom, which is looser than the default. Each energy had the default, and the program's search for lower electronic states.", "PBEsol": "Converged in the same way at its own lattice constant (+0.1%), with a cutoff of 420 eV. Its points began at r²SCAN+rVV10's, and it had no search of its own for other sites or paths.", "RPBE": "Converged in the same way at its own lattice constant (+3.2%), with a cutoff of 420 eV. Its points began at r²SCAN+rVV10's, and it had no search of its own for other sites or paths.", "search": "The learned potential PET-OMat-S v1.0.0, corrected to this case's 31 r²SCAN+rVV10 points, proposed the structures. From 10 unlike places it found 4 sites and traced 6 paths between sites. Exchange with the surface's atoms isn't covered. Every energy here is DFT's, but which sites a saddle joins, and the stability of each point in other directions, rest on that corrected potential.", "left_out": "The energies have no zero-point or thermal part, and no spin–orbit coupling. The cell is neutral, and the surface has no defects but those named."}, "known_errors": ["No measurement on a strained, capped, alloyed or partly covered metal was compared. Against 87 measured barriers on flat faces, mostly of metals, r²SCAN+rVV10's median error is 26% (0.08 eV), more often too high than too low, which misses our mark of 20%. Between cases that share an adatom or a substrate and differ by over 0.1 eV, it has the right order in 169 of 186 pairs, with a mean error of 47% of the mean difference. The measurements have errors too, and those of different laboratories sometimes differ severalfold. On the 67 that all three have, the median errors are 25% in r²SCAN+rVV10, 26% in PBEsol and 19% in RPBE.", "Against 26 measured adsorption energies of metal atoms, nearly all on metals, r²SCAN+rVV10's median error is 26% (0.53 eV; always guessing the measured median gives 15%), and it binds too strongly in 21. That misses our mark of 10%.", "A harder search from other starts, begun on another potential, was made for 24 random cases of this sort. It changed none of 31 barriers by over 0.03 eV, and 2 more had a value in only one of the searches. Rearranged structures are only met by chance, and it met one over 0.1 eV below the usual search's lowest in 1 of those cases. In one its lowest site was 1.6 eV (20%) higher.", "In 15 random cases on flat metals, two more layers with a finer k-mesh and more vacuum changed barriers by a mean of 0.01 eV (2% of their mean size) and at most 0.03 eV, and adsorption energies by a mean of 0.04 eV (1% or less of their mean size) and at most 0.14 eV. In 1 case the larger cell gave no barrier. In one more the two cells' lowest sites were unlike structures, 2.8 eV apart.", "In 11 random cases on flat metals, a wider cell changed barriers by a mean of 0.01 eV (3% of their mean size) and at most 0.07 eV, and adsorption energies by a mean of 0.04 eV (1% of their mean size) and at most 0.11 eV. In one more the two cells' lowest sites were unlike structures, 1.1 eV apart."], "meanings": "An adsorption energy is from the clean slab and the free atom, and is negative where the atom binds. A barrier for hopping is the highest saddle on the lowest route that was found from the adatom's lowest site to a copy of it, less that site's energy. A structure counts as rearranged, and not as a site, if an atom of the slab has left its place, or if the adatom lies over 2 Å below where it would touch the slab from above (by covalent radii). The capping I isn't counted in that height, so a site may lie between the caps or under them. At a site the I may have moved to the next hollow, but not off the slab.", "energies_eV": {"barrier for hopping, in the easiest direction": {"r²SCAN+rVV10": 0.577, "PBEsol": 0.732, "RPBE": 0.543}, "adsorption energy": {"r²SCAN+rVV10": -3.612, "PBEsol": -4.026, "RPBE": -2.862}}, "agreement_between_methods": ["The barrier for hopping spans 0.189 eV among these 3 methods, or 31% of their mean size.", "The adsorption energy spans 1.164 eV among these 3 methods, or 33% of their mean size.", "They agree on the sign of each energy that more than one of them gives."], "rates_per_second": {"about": "At 25, 100, 250 and 400 °C, for crossing one copy of that saddle from the site that its barrier counts from, by transition-state theory with no tunnelling or recrossing. Every method takes r²SCAN+rVV10's prefactors, which treat the adatom alone, on a held slab, as a quantum harmonic oscillator. The prefactors haven't been checked against measurements, and an error of 0.1 eV in a barrier changes a rate 49-fold at 25 °C and 5.6-fold at 400 °C.", "hopping, in the easiest direction": {"prefactor": "3.7e12, 3.7e12, 3.6e12, 3.6e12 (from vibrations of 3.5, 5.1 and 5.3 THz at the site, and 5.0 and 5.3 THz across the saddle)", "r²SCAN+rVV10": "6.5e2, 5.9e4, 1.0e7, 1.7e8", "PBEsol": "1.6e0, 4.8e2, 3.2e5, 1.2e7", "RPBE": "2.4e3, 1.7e5, 2.1e7, 3.1e8", "fastest_over_slowest": "1.6e3, 3.6e2, 66, 26"}}, "routes_in_r²SCAN+rVV10": {"barrier for hopping, in the easiest direction": "Routes of this height span the whole plane. On the corrected potential one of them has 4 moves, of 2.3, 0.3, 0.3 and 2.3 Å, and advances by (5.0, 0.0) Å."}, "sites_and_saddles_in_r²SCAN+rVV10": {"lowest site": {"place": "a fourfold hollow", "nearest_neighbours_A": "4 Cu at 2.45, 2 I at 2.69", "height_over_the_clean_slab's_outermost_atom_A": -0.41, "most_displaced_atom_of_the_slab": "I, by 0.24 Å", "adatom's_Bader_charge_e": 0.36, "adatom's_Hirshfeld_moment_muB": 1.93, "cell's_moment_muB": 1.93, "change_in_the_work_function_eV": -0.09, "atoms_around_the_adatom_A": "Co 0.00 0.00 0.00; Cu -1.29 -1.26 -1.66; Cu -1.29 1.26 -1.66; Cu 1.29 1.26 -1.66; Cu 1.29 -1.26 -1.66; I 0.00 -2.62 0.63; I 0.00 2.62 0.63; Cu 0.00 0.00 -3.40"}, "saddle of the hop": {"energy_over_the_lowest_site_eV": 0.577, "place": "a bridge", "nearest_neighbours_A": "2 Cu at 2.37, 2 I at 2.65", "height_over_the_clean_slab's_outermost_atom_A": -0.16, "most_displaced_atom_of_the_slab": "I, by 0.29 Å", "adatom's_Bader_charge_e": 0.42, "adatom's_Hirshfeld_moment_muB": 2.0, "cell's_moment_muB": 2.09, "change_in_the_work_function_eV": -0.12, "adatom's_rough_share_of_the_motion_along_the_path": 0.81, "atoms_around_the_adatom_A": "Co 0.00 0.00 0.00; Cu -0.10 1.28 -1.99; Cu -0.10 -1.29 -1.99; I 1.17 -2.35 0.38; I 1.17 2.35 0.38; Cu 2.44 1.26 -1.86; Cu 2.44 -1.26 -1.86; Cu -2.54 1.23 -1.82; Cu -2.54 -1.24 -1.82; Cu 1.21 0.00 -3.67; Cu -1.37 0.00 -3.63"}, "other site 1": {"energy_over_the_lowest_site_eV": 0.231, "nearest_neighbours_A": "2 Cu at 2.50, 2 Cu at 2.51, 1 I at 2.68, 1 I at 2.69", "height_over_the_clean_slab's_outermost_atom_A": -0.29, "most_displaced_atom_of_the_slab": "I, by 1.06 Å, with its neighbours 1 Cu at 2.60, 1 Co at 2.68 Å", "adatom's_Bader_charge_e": 0.44, "adatom's_Hirshfeld_moment_muB": 1.96, "cell's_moment_muB": 1.97, "change_in_the_work_function_eV": 0.08, "atoms_around_the_adatom_A": "Co 0.00 0.00 0.00; Cu 1.25 1.25 -1.77; Cu -1.25 -1.25 -1.77; Cu 1.26 -1.26 -1.77; Cu -1.26 1.26 -1.76; I 1.82 1.83 0.70; I -1.83 -1.84 0.70; Cu 0.00 0.00 -3.49; I 2.46 -2.46 0.30; I -2.47 2.46 0.30"}, "other site 2": {"energy_over_the_lowest_site_eV": 0.262, "place": "0.2 Å from a fourfold hollow", "nearest_neighbours_A": "2 Cu at 2.43, 2 Cu at 2.56, 2 I at 2.86", "height_over_the_clean_slab's_outermost_atom_A": -0.32, "most_displaced_atom_of_the_slab": "I, by 0.62 Å", "adatom's_Bader_charge_e": 0.4, "adatom's_Hirshfeld_moment_muB": 2.02, "cell's_moment_muB": 2.11, "change_in_the_work_function_eV": -0.08, "atoms_around_the_adatom_A": "Co 0.00 0.00 0.00; Cu 1.00 -1.27 -1.81; Cu 1.01 1.27 -1.81; Cu -1.48 1.23 -1.68; Cu -1.48 -1.23 -1.68; I 1.83 2.13 0.52; I 1.84 -2.13 0.52; Cu -0.28 0.00 -3.47; I -2.70 2.47 0.36; I -2.70 -2.48 0.36; Cu 3.52 -1.27 -1.70; Cu 3.52 1.27 -1.70; Cu 2.29 0.00 -3.51"}}, "clean_surface": {"work_function_eV": {"r²SCAN+rVV10": 4.48, "PBEsol": 4.35, "RPBE": 4.41}}, "free_atom": {"moment_muB": {"r²SCAN+rVV10": 3.0, "PBEsol": 3.0, "RPBE": 3.0}}, "run_times": ["r²SCAN+rVV10 relaxation of a bulk metal in the DFT code (1 atoms): 8 s on 8 vCPUs (AMD EPYC).", "r²SCAN+rVV10 relaxation of a clean slab (84 atoms): 448 s on 16 vCPUs (AMD EPYC).", "search for sites and paths on the learned potential PET-OMat-S v1.0.0 (85 atoms): 781 s on 8 vCPUs (Intel Xeon).", "r²SCAN+rVV10 single points that steer the search in the DFT code, 9 runs (85 atoms): 304 to 720 s each on 16 vCPUs (AMD EPYC, Intel Xeon, Intel Xeon 6975P-C).", "search for sites and paths on the learned potential PET-OMat-S v1.0.0, corrected to the DFT points so far (85 atoms): 459 s on 16 vCPUs (Intel Xeon).", "r²SCAN+rVV10 points that settle a minimum, and its search for lower states, in the DFT code, 3 runs (85 atoms): 557 to 886 s each on 16 vCPUs (AMD EPYC, Intel Xeon 6975P-C).", "r²SCAN+rVV10 points that settle a saddle, and its search for lower states, in the DFT code (85 atoms): 5,359 s on 16 vCPUs (Intel Xeon).", "search for sites and paths on the learned potential PET-OMat-S v1.0.0, corrected to the DFT points so far, 2 runs (85 atoms): 239 to 330 s each on 8 vCPUs (AMD EPYC, Intel Xeon).", "r²SCAN+rVV10 single point of a clean slab, with the search for lower states, in the DFT code (84 atoms): 702 s on 16 vCPUs (Intel Xeon).", "r²SCAN+rVV10 states of a free atom in the DFT code (1 atoms): 152 s on 8 vCPUs (AMD EPYC).", "r²SCAN+rVV10 single points for the adatom's vibrations in the DFT code, 2 runs (85 atoms): 2,812 to 2,951 s each on 16 vCPUs (Intel Xeon 6975P-C, Intel Xeon Platinum 8488C).", "PBEsol relaxation of a bulk metal in the DFT code (1 atoms): 7 s on 8 vCPUs (AMD EPYC).", "PBEsol relaxation of a clean slab, 2 runs (84 atoms): 28 to 362 s each on 16 vCPUs (AMD EPYC).", "PBEsol single point of a clean slab, with the search for lower states, in the DFT code (84 atoms): 320 s on 16 vCPUs (AMD EPYC).", "PBEsol states of a free atom in the DFT code (1 atoms): 26 s on 8 vCPUs (AMD EPYC).", "PBEsol points that settle a minimum, and its search for lower states, in the DFT code, 3 runs (85 atoms): 400 to 1,539 s each on 16 vCPUs (AMD EPYC, Intel Xeon).", "PBEsol points that settle a saddle, and its search for lower states, in the DFT code (85 atoms): 672 s on 16 vCPUs (Intel Xeon).", "RPBE relaxation of a bulk metal in the DFT code (1 atoms): 6 s on 8 vCPUs (AMD EPYC).", "RPBE relaxation of a clean slab, 2 runs (84 atoms): 30 to 479 s each on 16 vCPUs (AMD EPYC).", "RPBE single point of a clean slab, with the search for lower states, in the DFT code (84 atoms): 320 s on 16 vCPUs (AMD EPYC).", "RPBE states of a free atom in the DFT code (1 atoms): 30 s on 8 vCPUs (AMD EPYC).", "RPBE points that settle a minimum, and its search for lower states, in the DFT code, 3 runs (85 atoms): 467 to 935 s each on 16 vCPUs (Intel Xeon, Intel Xeon 6975P-C).", "RPBE points that settle a saddle, and its search for lower states, in the DFT code (85 atoms): 2,186 s on 16 vCPUs (Intel Xeon)."]}